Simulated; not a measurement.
{"what": "the C 1s, Si 2p and O 1s XPS lines at a defect", "defect": "a dangling bond on Si, backed by two Si and one O", "passivant": "CH₃", "place": "0.6 Å into the Si from interface 1, the upper (001) face of Si under SiO₂", "stack": "HfO₂/SiO₂ on Si(001)", "series": ["XPS lines: one dangling bond's passivants (at H102, a dangling bond on Si, backed by two Si and one O) in a stack of HfO₂/SiO₂ on Si(001), by the passivant", "XPS lines: CH₃, at the dangling bond that H102 leaves in a stack of HfO₂/SiO₂ on Si(001), and in stacks of the same bonding, by the channel's share of Ge"], "model": "The clean cell has 289 atoms and is 10.9 × 10.9 Å in the plane. It repeats 16 Å of Si, 6 Å of amorphous SiO₂, 10 Å of amorphous HfO₂ and 6 Å of amorphous SiO₂, with no vacuum. The cell is a periodic stack of 16 Å of Si(001), at its own r²SCAN lattice in the plane, and 10 Å of amorphous HfO₂, of about 9.5 g/cm³, with 6 Å of amorphous SiO₂ between them on each side. The channel's two faces have 24 Si–O and 4 Si–H bonds, and 2 Si–Si between their own atoms. The film has just enough oxygen to close every shell. The learned potentials NEP89 and PET-MAD melted the film and cooled it over about 160 ps, with restraints that kept the faces' chosen bonds, the layers and a small dipole, and kept it from crystallising. It was chosen from several such quenches for a clean gap and a weak field in the channel, in r²SCAN. r²SCAN made and undid 24 defects in it, to let it settle, and relaxed its atoms and its period. A real interface has many local structures, and this is only one model.", "method": "XPS binding energies by ΔSCF in VASP 6.6.1, with plane waves to 420 eV and PAW potentials, in the screened hybrid HSE06, the meta-GGA r²SCAN and the GGA PBEsol, each self-consistent. A binding energy is the total energy with one core electron taken from one atom, less the ground state's, with the atoms held. The valence electrons relax about the hole. The hole is spherical and has no spin, and the other core electrons are frozen, so there are no multiplets, spin–orbit splittings, satellites or widths. The structures were relaxed beforehand in our DFT code's HSE06. The runs have the one k-point (¼, ¼, ¼). The electron leaves the cell, and the hole's periodic images are removed by this study's own solution of Komsa and Pasquarello's model, with the layers' calculated optical permittivities. That leaves a lone hole at its nearest interface, with the thick layer on each side going on for ever, and with any layer of under 8.5 Å between them as it is. No layer has free carriers. The defect has the lowest form that a search found near its site, from starts that were built by rule or proposed by learned potentials. It's named as it was built, and its bonds show what it became. Only a few of the added and near atoms have a hole. Most near ones were picked for a bond to an added atom or for the largest change of their potential in our DFT code, so they aren't typical. Each charge has the spin that a search for lower electronic states found in our DFT code, and keeps it with the hole. Of the charges that stayed at the defect, those given are up to three that HSE06 has lowest as the Fermi level crosses the gap of Si, with the one at its top, and the neutral one of a bare O vacancy. None under −4 was tried, and those over +4 only for some impurities and added protons. The defect's own images are removed by that model too, with static permittivities, and its cell is lined up with the clean stack at the far atoms. The PAW files are C, H, Hf_sv_GW, O and Si_GW. VASP's warning from BRMIX comes once, as a charged cell's run starts from neutral atoms' densities, and is harmless there. Where mixing didn't settle, a run went on by direct minimisation, and any error from FEXCP is that first try's.", "known_errors": "Against measurements, this study's HSE06 values (r²SCAN's at metals) were off on average by 0.32 eV (28.4%) in 55 shifts of atoms at interfaces or defects (with the right sign in 50 of the 51 of 0.3 eV or more), 0.33 eV (12.1%) in 16 shifts between layers (with the right sign in 16 of the 16 of 0.3 eV or more) and 0.42 eV (42% of a typical shift of 1 eV) in 38 lines counted from another element's or from a metal's Fermi level. Our marks are 25% with nine right signs in ten for each of the first two groups, and 0.5 eV for the third. By those, the first misses. Without GeO₂'s values, whose miss led us to change Ge's PAW file, the first group was 0.29 eV (26.6%) off, and the first misses. 49 more measured values have no calculated one. A measured peak's assignment to a bonding is itself often inferred, and some were measured on another shell, as Ga's and Ge's 3d. Of the shifts in the first two groups, Si's 36 were 0.20 eV (10.8%) off; O's 12 were 0.50 eV (32.1%) off. As a test of the frozen core, HSE06's shifts between gas molecules were set against all-electron ΔSCF in PySCF: C 1s was, on average over 6 shifts, 0.09 eV (2%) off, mostly too large; Si 2p was, on average over 5 shifts, 0.26 eV (12%) too large; O 1s was, on average over 15 shifts, 0.02 eV (1%) off. In r²SCAN, a cell of twice the area moved six shifts in three clean stacks by up to 0.04 eV (4% of a shift of 1 eV), and a 4 × 4 mesh of k-points by up to 0.01. A shift between two layers includes this model's interface dipole. Its error can only be judged from the band offsets, which have the functional's own error too. In our DFT code's HSE06 its barrier for holes from Si into amorphous SiO₂, as a mean over its interfaces, is 0.61 eV (14%) under the median of 4 laboratories' measurements. In our DFT code's HSE06 its barrier for holes from amorphous HfO₂ into amorphous SiO₂, as a mean over its interfaces, is 0.54 eV (53%) under the median of 2 laboratories' measurements. Over this study's defects the size checks average 0.02, 0.03 and 0.07 eV at charges 0, ±1 and ±2 (about 9, 3 and 6% of the initial-state changes), though far-reaching forms have none. At ±3 and ±4, where few have one, the correction for the defect's images averages 0.4 eV (25%). No higher charge has one, so those are the least sure. ", "notes": ["A hole and its periodic images can pull an empty level under the filled ones, and the lowest state then has electrons in that level, which sudden photoemission need not put there. Where that happened or was likely, or the run didn't settle, the value is instead that of the state which direct minimisation reaches from the ground state's orbitals, with no empty bands, of which VASP warns. That is so in PBEsol for O212 in the clean stack and O142 in the clean stack, and in r²SCAN and PBEsol for O247 in the clean stack."], "conventions": "A shift is positive where the binding energy is higher, and counts from a layer's mean line in the clean stack: Si 2p from that of the Si and O 1s from that of the amorphous SiO₂ between interfaces 1 and 2. A mean line is that of the layer's regular inner atoms, with their mean initial state and the mean screening of up to three of them. A shift's initial-state part is that of the core's Kohn–Sham level in the ground state, and its final-state part is the rest, which comes from how the hole is screened. Each binding energy is calculated as a difference from the same line in a gas, and put on an absolute scale by the measured C 1s at 290.91 eV in CH₄ (as given in Huang, J. Chem. Theory Comput., 20, 7990, 2024), Si 2p at 107.3 eV in SiH₄ (as given in Ozaki, arXiv:1607.05544, 2016) and O 1s at 539.9 eV in H₂O (as given in Huang, J. Chem. Theory Comput., 20, 7990, 2024). A shift uses no measured value. The valence edge of Si is its bulk's, at the layer's middle in the clean stack, in each functional's own bands, and a crystal's includes spin–orbit coupling. Its distance from this cell's last filled level is our DFT code's, with r²SCAN's for PBEsol. A measurement from the Fermi level is higher by that level's height over the edge. An IAO charge is an atom's charge in our DFT code's intrinsic atomic orbitals, in HSE06, without the hole. Atoms keep their numbers in the clean stack. A depth counts from the plane that divides two layers, which an interface's own atoms can lie on either side of. Interface 1 is the upper (001) face of Si under SiO₂. Interface 2 is the first interface of SiO₂ with HfO₂. Interface 3 is the second interface of SiO₂ with HfO₂. Interface 4 is the lower (001) face of Si under SiO₂. Added atoms follow the last. A change is an atom's binding energy with the defect, less its own in the clean stack. Places in Å count from the defect's centre, with z across the layers.", "mean_lines_of_the_clean_stack": [{"line": "Si 2p", "layer": "Si", "inner_atoms": 64, "of_which_a_hole_counts_in_the_mean": 1, "shift_eV": "the zero", "Si 2p binding energy from the valence edge of Si, eV": {"HSE06": 99.13, "r²SCAN": 99.28, "PBEsol": 99.59}, "standard_deviation_of_their_initial_state_shifts_in_PBEsol_eV": 0.07, "slope_of_the_layer's_initial_state_shifts_along_z_in_PBEsol_eV_per_nm": 0.03, "part of the line that is screening by the other layers, in the continuum model, eV": 0.02}, {"line": "Si 2p", "layer": "amorphous SiO₂ between interfaces 1 and 2", "inner_atoms": 9, "of_which_a_hole_counts_in_the_mean": 3, "shift_eV": {"HSE06": 3.74, "r²SCAN": 3.83, "PBEsol": 3.45}, "Si 2p binding energy from the valence edge of Si, eV": {"HSE06": 102.87, "r²SCAN": 103.11, "PBEsol": 103.04}, "standard_deviation_of_their_initial_state_shifts_in_PBEsol_eV": 0.21, "slope_of_the_layer's_initial_state_shifts_along_z_in_PBEsol_eV_per_nm": -0.34, "part of the line that is screening by the other layers, in the continuum model, eV": -0.54}, {"line": "O 1s", "layer": "amorphous SiO₂ between interfaces 1 and 2", "inner_atoms": 14, "of_which_a_hole_counts_in_the_mean": 3, "shift_eV": "the zero", "O 1s binding energy from the valence edge of Si, eV": {"HSE06": 531.96, "r²SCAN": 532.28, "PBEsol": 532.44}, "standard_deviation_of_their_initial_state_shifts_in_PBEsol_eV": 0.16, "slope_of_the_layer's_initial_state_shifts_along_z_in_PBEsol_eV_per_nm": -0.34, "part of the line that is screening by the other layers, in the continuum model, eV": -0.54}, {"line": "O 1s", "layer": "amorphous HfO₂", "inner_atoms": 27, "of_which_a_hole_counts_in_the_mean": 3, "shift_eV": {"HSE06": -1.33, "r²SCAN": -1.4, "PBEsol": -1.32}, "O 1s binding energy from the valence edge of Si, eV": {"HSE06": 530.63, "r²SCAN": 530.88, "PBEsol": 531.12}, "standard_deviation_of_their_initial_state_shifts_in_PBEsol_eV": 0.23, "slope_of_the_layer's_initial_state_shifts_along_z_in_PBEsol_eV_per_nm": 0.02, "part of the line that is screening by the other layers, in the continuum model, eV": 0.01}, {"line": "Si 2p", "layer": "amorphous SiO₂ between interfaces 3 and 4", "inner_atoms": 8, "of_which_a_hole_counts_in_the_mean": 3, "shift_eV": {"HSE06": 3.92, "r²SCAN": 4.01, "PBEsol": 3.61}, "Si 2p binding energy from the valence edge of Si, eV": {"HSE06": 103.06, "r²SCAN": 103.29, "PBEsol": 103.2}, "standard_deviation_of_their_initial_state_shifts_in_PBEsol_eV": 0.54, "slope_of_the_layer's_initial_state_shifts_along_z_in_PBEsol_eV_per_nm": -0.11, "part of the line that is screening by the other layers, in the continuum model, eV": -0.56}, {"line": "O 1s", "layer": "amorphous SiO₂ between interfaces 3 and 4", "inner_atoms": 16, "of_which_a_hole_counts_in_the_mean": 3, "shift_eV": {"HSE06": 0.06, "r²SCAN": 0.05, "PBEsol": 0.03}, "O 1s binding energy from the valence edge of Si, eV": {"HSE06": 532.02, "r²SCAN": 532.33, "PBEsol": 532.47}, "standard_deviation_of_their_initial_state_shifts_in_PBEsol_eV": 0.33, "slope_of_the_layer's_initial_state_shifts_along_z_in_PBEsol_eV_per_nm": -0.11, "part of the line that is screening by the other layers, in the continuum model, eV": -0.53}], "the_same_atoms_in_the_clean_stack": [{"atom": "Si91", "place": "0.6 Å into the Si from interface 1", "bonds_angstrom": {"H102": 1.478, "O97": 1.66, "Si81": 2.312, "Si88": 2.326}, "iao_charge": 0.67, "Si 2p shift, eV": {"HSE06": 0.95, "r²SCAN": 1.0, "PBEsol": 0.85}, "parts_of_PBEsol's_shift_eV": {"initial_state": 0.25, "final_state": 0.6}}, {"atom": "O205", "place": "2.5 Å into the amorphous SiO₂ from interface 1", "bonds_angstrom": {"Si275": 1.616, "Si175": 1.616}, "bond_angles_degrees": [146], "iao_charge": -0.92, "O 1s shift, eV": {"HSE06": 0.0, "r²SCAN": -0.01, "PBEsol": 0.01}, "parts_of_PBEsol's_shift_eV": {"initial_state": -0.04, "final_state": 0.05}}], "with_the_defect": [{"charge": "0", "net_spin_moment_mu_B": 0, "Fermi levels at which our DFT code's HSE06 has it lowest of the charges that stayed at the defect, in eV over the valence edge of Si where that layer comes nearest, in a gap of 1.13 eV": [0.0, 1.13], "place": "0.2 Å into the amorphous SiO₂ from interface 1", "new_bonds_angstrom": {"Si91–C290": 1.86, "C290–H291": 1.09, "C290–H292": 1.08, "C290–H293": 1.09}, "atoms_with_a_hole": [{"atom": "C290", "which": "added", "place": "0.3 Å into the amorphous SiO₂ from interface 1", "bonds_angstrom": {"H292": 1.078, "H291": 1.086, "H293": 1.095, "Si91": 1.862}, "iao_charge": -0.77, "C 1s binding energy from the valence edge of Si, eV": {"HSE06": 283.04, "r²SCAN": 283.28, "PBEsol": 283.45}}, {"atom": "Si91", "which": "bonded to the added C", "place": "0.7 Å into the Si from interface 1", "bonds_angstrom": {"O97": 1.666, "C290": 1.862, "Si81": 2.306, "Si88": 2.328}, "iao_charge": 0.85, "Si 2p shift, eV": {"HSE06": 0.88, "r²SCAN": 0.93, "PBEsol": 0.8}, "parts_of_PBEsol's_shift_eV": {"initial_state": 0.22, "final_state": 0.58}, "change_eV": {"HSE06": -0.07, "r²SCAN": -0.07, "PBEsol": -0.05}, "parts_of_PBEsol's_change_eV": {"initial_state": -0.02, "final_state": -0.03}}, {"atom": "O205", "which": "3.4 Å from the defect's centre", "place": "2.5 Å into the amorphous SiO₂ from interface 1", "bonds_angstrom": {"Si175": 1.621, "Si275": 1.623}, "bond_angles_degrees": [147], "iao_charge": -0.92, "O 1s shift, eV": {"HSE06": 0.0, "r²SCAN": 0.0, "PBEsol": 0.02}, "parts_of_PBEsol's_shift_eV": {"initial_state": 0.04, "final_state": -0.02}, "change_eV": {"HSE06": 0.0, "r²SCAN": 0.0, "PBEsol": 0.01}, "parts_of_PBEsol's_change_eV": {"initial_state": 0.08, "final_state": -0.07}}], "near_atoms_angstrom": {"C290": [0.08, 0.05, 0.13], "H293": [0.33, 0.85, -0.57], "H291": [0.99, -0.54, 0.26], "H292": [-0.19, 0.5, 1.06], "Si91": [-1.2, -0.86, -0.88], "O97": [-2.28, -1.94, -0.21], "O272": [-0.24, -2.04, 2.21], "O129": [-2.15, -0.08, 2.13], "Si81": [0.24, -2.02, -2.25], "O103": [1.26, 2.76, 0.83], "Si88": [-2.46, 0.77, -1.97], "O101": [1.74, -2.72, 0.52], "O205": [-0.95, 2.25, 2.32], "Si92": [2.02, 2.8, -0.66], "Si217": [-1.69, -1.51, 2.77], "Si119": [1.28, -2.64, 2.07], "Si84": [2.98, 0.92, -1.84], "Si175": [-2.39, 1.52, 2.31], "Si76": [1.69, -0.51, -3.29], "Si275": [0.0, 3.39, 1.66], "Si90": [1.33, -3.51, -0.84], "O106": [3.83, -0.62, 0.82], "O236": [2.52, -1.8, 2.72], "Si83": [0.39, 3.58, -2.14], "Si94": [-3.41, -3.03, -0.7]}, "PBEsol's initial-state changes of the near atoms' lines, with no hole, eV": {"Si91 2p": -0.02, "O97 1s": 0.02, "O272 1s": 0.02, "O129 1s": 0.04, "Si81 2p": -0.1, "O103 1s": -0.02, "Si88 2p": -0.07, "O101 1s": 0.04, "O205 1s": 0.08, "Si92 2p": 0.03, "Si217 2p": 0.04, "Si119 2p": 0.04, "Si84 2p": 0.02, "Si175 2p": 0.06, "Si76 2p": -0.01, "Si275 2p": 0.03, "Si90 2p": 0.01, "O106 1s": 0.03, "O236 1s": 0.03, "Si83 2p": 0.02, "Si94 2p": 0.05}}], "agreement_of_the_functionals_on_the_changes": {"margin": 0.1, "all methods": {"on_each_atom's_sign": {"agree": 0, "disagree": 0, "too_close_to_tell": 2}, "on_each_pair's_order": {"agree": 0, "disagree": 0, "too_close_to_tell": 1}}, "r²SCAN against HSE06": {"on_each_atom's_sign": {"agree": 0, "disagree": 0, "too_close_to_tell": 2}, "on_each_pair's_order": {"agree": 0, "disagree": 0, "too_close_to_tell": 1}, "mean_difference": 0.0, "mean_absolute_difference_as_percent_of_the_mean_size": null, "mean_absolute_difference_in_changes_between_atoms_as_percent_of_their_mean_size": null}, "PBEsol against HSE06": {"on_each_atom's_sign": {"agree": 0, "disagree": 0, "too_close_to_tell": 2}, "on_each_pair's_order": {"agree": 0, "disagree": 0, "too_close_to_tell": 1}, "mean_difference": 0.015, "mean_absolute_difference_as_percent_of_the_mean_size": null, "mean_absolute_difference_in_changes_between_atoms_as_percent_of_their_mean_size": null}}, "median minutes for one hole on 32 CPUs, with each functional starting from the last one's orbitals": {"PBEsol": 8.8, "r²SCAN": 9.7, "HSE06": 67.4}, "run_times": ["single points of the ground state in VASP, in PBEsol, then r²SCAN, then HSE06, 2 runs (289 to 292 atoms): 4,822 to 7,766 s each on 32 vCPUs (AMD EPYC).", "single points with a core hole in VASP, in PBEsol, then r²SCAN, then HSE06, 20 runs (289 to 292 atoms): 3,666 to 15,198 s each on 32 vCPUs (AMD EPYC, Intel Xeon).", "single points with a core hole and no empty bands in VASP, from PBEsol's ground state, in PBEsol, 2 runs (289 atoms): 445 to 463 s each on 32 vCPUs (AMD EPYC).", "single points with a core hole and no empty bands in VASP, from PBEsol's ground state, in PBEsol, then r²SCAN (289 atoms): 1,082 s on 32 vCPUs (AMD EPYC)."]}